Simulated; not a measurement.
{"subject": "A step of wet etching: the Ge–Ge bond of Ge(OGeH₃)₃–GeH₃, attacked in water by peracetic acid, as an oxidant, with 3 further water molecules", "context": "The cluster is a free molecule that stands for one site of germanium under its native oxide, with no lattice to hold it. The etchant is met in mixtures of HF, H₂O₂ and acetic acid. Clusters and etchants are crossed systematically, so this needn't be a workable etch, and one step's rate isn't a film's etch rate.", "cluster_smiles": "[GeH3][O][Ge:1]([O][GeH3])([O][GeH3])[GeH3:2]", "etchant_smiles": "[OH:3][O:4]C(C)=O", "numbered_atoms": "1 is the centre, 2 leaves it, and 3 or an atom like it attacks, and parts from 4. Protons on N, O, S and halogens are free to move, so the names are of the starting forms.", "total_charge": 0, "method": {"search": "A learned potential (OrbMol-v2), with a correction for the solvent that we fitted to DFT, searched at random for the complexes, intermediates and saddles, with protons passing directly or by way of the other molecules. It kept only paths on which the named etchant breaks the named bond, though a water may bind the centre too, and which leave the cluster's other bonds whole. So an attack by another of the molecules, on another bond or on a capping group may be faster. Most of that search ran on a quicker network that we taught to copy the potential, which then refined the lowest. All structures are closed shells, so no path by way of radicals, or of the solid's own electrons and holes, was searched.", "structures_and_vibrations": "B3LYP-D4 in PySCF, in a C-PCM continuum of water with SMD's radii (but at least 2 Å for metals), then converged the lowest candidates, followed each saddle downhill to both its ends by relaxations in short steps, and gave the vibrations, by differences of its forces. Its basis is def2-SVP on H to F, and def2-TZVP on heavier atoms without the main groups' f functions, with diffuse functions on N, chalcogens and halogens. Every structure, vibration and energy here is from DFT or beyond. ", "energies": "Final energies are single points by PySCF, in the def2-TZVPD basis with density fitting, in SMD's continuum of water at 25 °C, with SMD18's radii for Br and I and at least 2 Å for each metal. Elements past Kr have def2's scalar-relativistic core potentials, and there is no other relativity, no spin–orbit coupling and no counterpoise correction. The second continuum is C-PCM, with 1.2 times the van der Waals radii (1.32 Å for H, and at least 2.4 Å for metals) and no surface tensions. The values in a vacuum are on the same structures. There most ions with two or more negative charges don't bind their last electrons, which only the basis holds in.", "charges_and_bond_orders": "Charges, Wiberg's bond orders (both in intrinsic atomic orbitals) and frontier levels are ωB97M-V's in SMD. Atoms are numbered by their lines in that point's own structure, and angles are in degrees.", "free_energies": "A free energy adds to each method's energy the zero-point and thermal terms of a rigid rotor and harmonic oscillator, with Grimme's free-rotor entropy for soft modes, at 1 mol/L. Each state is the lowest arrangement that was found for it, with no symmetry number or entropy of conformers, so values are for one bond. Changes of conformer and of hydrogen bonds, the moves of protons away from an intermediate's centre or within the reactants' and products' complexes, and a metal's uptake of water are all taken to be fast.", "barriers_and_rates": "The barrier is the largest rise in free energy along the path, from the separate reactants, their complex, or any intermediate that is reached before that rise's top. B3LYP-D4, with estimated thermal terms, judges which minima off the path are so reached. But where such a minimum seemed deep enough to raise the barrier, and its way in lay within about 30 kJ/mol of that top, ωB97M-V at 25 °C settles it for all methods. Every method's barrier is along the path that is lowest by ωB97M-V, which needn't be its own lowest. Rates are Eyring's, with no tunnelling or recrossing. The continuum is that of pure water at 25 °C at every temperature, which is a rough stand-in for a hot or concentrated bath, and its own entropy is counted in the energy. Bringing molecules together costs a gas's entropy here, so a barrier from the separate reactants probably grows too fast with temperature, by roughly 15 kJ/mol in 100 K, and these rates give no reliable activation energy."}, "known_errors": "These calculations missed their check against measurements, in every method. On 31 measured rates of molecules in water, ωB97M-V's barriers are 13 kJ/mol (17%) off on average, which is over a hundredfold in rate. It orders 49 of 53 clearly different pairs of molecules' rates rightly, but its differences are about as far off as the measured ones are large. Against 19 etch rates of Si, Ge and their compounds, each taken as one site's barrier, it's 27 kJ/mol (30%) off, and orders only 16 of 21 clear pairs rightly, so it doesn't predict selectivities. Its 22 activation energies are 30 kJ/mol (51%) too low on average. No molecule tested an oxidation, fluoride's attack on Si, or any bond of Si or Ge but Si–O, and nothing tested HfO₂, ZrO₂, a low-k film or any III–V compound but AlN. For bonds of Ge, ωB97M-V rightly makes SiGe slower than Si in TMAH, but with a barrier 40 kJ/mol (46%) too high. That of Ge in H₂O₂ is 57 (83%) too high, which wrongly makes it slower than Si there, though it really etches far faster. In our oxidations by peroxides, ωB97M-V is on average 14 kJ/mol (about 12% of the barrier) above CCSD(T) at 100 highest saddles whose O–O is over 1.7 Å, by up to 49, but on average level with it at 292 shorter ones. So a barrier with a long O–O is probably too high, and its choice between two mechanisms with unlike O–O lengths is unreliable. The products' complex is the lowest oxidised form that was found, which may lie further steps beyond the last saddle. In our own tests, three new searches in place of the one, with an earlier and less thorough way of following them up, moved 102 barriers by 4 kJ/mol (6%) on average, 13 of them by over 10, and by at most 26. Converging and vibrating the structures again in a triple-zeta basis on every atom moved 21 smaller cases' barriers by 1.2 kJ/mol (1.4%) on average, and by at most 4. The forces leave out the grid's response. Adding it, on a finer grid, moved 34 structures' free energies by 0.3 kJ/mol on average (0.4% of a typical barrier), and by at most 3.", "separate_reactants": {"about": "The zero of every level is the cluster alone at 1 mol/L, and the etchant together with its waters at 1 mol/L, each in the continuum.", "cluster": {"centre": "Ge3", "centre's_charge": 1.32, "centre's_neighbours": [{"atoms": "Ge3–Ge4", "group": "GeH₃, which leaves", "length_ang": 2.429, "bond_order": 0.91, "charge": 0.29}, {"atoms": "Ge3–O2", "group": "O(Ge)", "length_ang": 1.794, "bond_order": 0.75, "charge": -0.95, "hydrogen_bonds_accepted": 0, "angle_from_the_leaving_atom": 113}, {"atoms": "Ge3–O5", "group": "O(Ge)", "length_ang": 1.794, "bond_order": 0.75, "charge": -0.95, "hydrogen_bonds_accepted": 0, "angle_from_the_leaving_atom": 113}, {"atoms": "Ge3–O7", "group": "O(Ge)", "length_ang": 1.794, "bond_order": 0.75, "charge": -0.95, "hydrogen_bonds_accepted": 0, "angle_from_the_leaving_atom": 113}], "highest_filled_eV": -9.832, "lowest_empty_eV": 0.887}, "etchant_with_its_waters": {"molecules": "C₂H₄O₃ + 3 H₂O", "highest_filled_eV": -11.032}}, "mechanism": "oxidation in several steps", "lowest_path_found": [{"point": "the reactants' complex", "molecules": "Ge₅H₁₂O₃ + C₂H₄O₃ + 3 H₂O", "free_energy_at_25_C_kJ_per_mol": {"ωB97M-V": 14.6, "PBE0-D3(BJ)": 13.3, "r²SCAN-D4": 13.7, "LC-ωPBE-D3(BJ)": 12.2, "ωB97M-V in C-PCM": 41.4}, "energy_without_thermal_terms_by_ωB97M-V_kJ_per_mol": -52.8, "centre": "Ge3", "centre's_charge": 1.31, "centre's_neighbours": [{"atoms": "Ge3–Ge8", "group": "GeH₃, which leaves", "length_ang": 2.438, "bond_order": 0.9, "charge": 0.27}, {"atoms": "Ge3–O2", "group": "O(Ge)", "length_ang": 1.799, "bond_order": 0.74, "charge": -0.91, "hydrogen_bonds_accepted": 1, "angle_from_the_leaving_atom": 114}, {"atoms": "Ge3–O4", "group": "O(Ge)", "length_ang": 1.792, "bond_order": 0.75, "charge": -0.9, "hydrogen_bonds_accepted": 1, "angle_from_the_leaving_atom": 115}, {"atoms": "Ge3–O6", "group": "O(Ge)", "length_ang": 1.794, "bond_order": 0.75, "charge": -0.9, "hydrogen_bonds_accepted": 1, "angle_from_the_leaving_atom": 117}]}, {"point": "saddle 1", "what": "Between the two ends of its descents, Ge3–O9 forms, H29 moves from O15 to O6 and H36 moves from O9 to O15.", "unstable_mode_per_cm": "132i", "that_mode_mostly_changes": ["O15–H29", "O6–H29"], "free_energy_at_25_C_kJ_per_mol": {"ωB97M-V": 72.9, "PBE0-D3(BJ)": 74.7, "r²SCAN-D4": 66.8, "LC-ωPBE-D3(BJ)": 75.1, "ωB97M-V in C-PCM": 87.5}, "energy_without_thermal_terms_by_ωB97M-V_kJ_per_mol": 17.7, "centre": "Ge3", "centre's_charge": 1.29, "centre's_neighbours": [{"atoms": "Ge3–Ge8", "group": "GeH₃, which leaves", "length_ang": 2.426, "bond_order": 0.9, "charge": 0.32}, {"atoms": "Ge3–O2", "group": "O(Ge)", "length_ang": 1.808, "bond_order": 0.73, "charge": -0.95, "hydrogen_bonds_accepted": 0, "angle_from_the_leaving_atom": 107}, {"atoms": "Ge3–O4", "group": "O(Ge)", "length_ang": 1.79, "bond_order": 0.76, "charge": -0.89, "hydrogen_bonds_accepted": 1, "angle_from_the_leaving_atom": 127}, {"atoms": "Ge3–O6", "group": "OH(Ge)", "length_ang": 1.866, "bond_order": 0.6, "charge": -0.79, "hydrogen_bonds_accepted": 0, "angle_from_the_leaving_atom": 116}, {"atoms": "Ge3–O9", "group": "O(O)", "length_ang": 2.627, "bond_order": 0.13, "charge": -0.54, "hydrogen_bonds_accepted": 2, "angle_from_the_leaving_atom": 75}], "other_changing_bonds": [{"atoms": "O6–H29", "length_ang": 1.113, "bond_order": 0.52}, {"atoms": "O9–H36", "length_ang": 1.707, "bond_order": 0.12}, {"atoms": "O15–H29", "length_ang": 1.326, "bond_order": 0.32}], "other_imaginary_modes_counted_as_real_per_cm": ["23i"]}, {"point": "intermediate 1", "what": "an adduct", "molecules": "Ge₅C₂H₁₆O₆ + 3 H₂O", "free_energy_at_25_C_kJ_per_mol": {"ωB97M-V": 31.0, "PBE0-D3(BJ)": 37.5, "r²SCAN-D4": 30.2, "LC-ωPBE-D3(BJ)": 36.5, "ωB97M-V in C-PCM": 40.5}, "energy_without_thermal_terms_by_ωB97M-V_kJ_per_mol": -35.3, "centre": "Ge3", "centre's_charge": 1.28, "centre's_neighbours": [{"atoms": "Ge3–Ge8", "group": "GeH₃, which leaves", "length_ang": 2.437, "bond_order": 0.89, "charge": 0.28}, {"atoms": "Ge3–O2", "group": "O(Ge)", "length_ang": 1.798, "bond_order": 0.74, "charge": -0.89, "hydrogen_bonds_accepted": 1, "angle_from_the_leaving_atom": 125}, {"atoms": "Ge3–O4", "group": "O(Ge)", "length_ang": 1.791, "bond_order": 0.76, "charge": -0.9, "hydrogen_bonds_accepted": 1, "angle_from_the_leaving_atom": 125}, {"atoms": "Ge3–O6", "group": "OH(Ge)", "length_ang": 2.22, "bond_order": 0.27, "charge": -0.81, "hydrogen_bonds_accepted": 0, "angle_from_the_leaving_atom": 85}, {"atoms": "Ge3–O9", "group": "O(O)", "length_ang": 1.953, "bond_order": 0.51, "charge": -0.52, "hydrogen_bonds_accepted": 0, "angle_from_the_leaving_atom": 93}]}, {"point": "saddle 2", "what": "Between the two ends of its descents, Ge8–O9 forms, Ge3–Ge8 breaks, O9–O10 breaks, H29 moves from O6 to O15 and H35 moves from O15 to O14.", "unstable_mode_per_cm": "467i", "that_mode_mostly_changes": ["O9–O10", "Ge8–O9"], "free_energy_at_25_C_kJ_per_mol": {"ωB97M-V": 105.7, "PBE0-D3(BJ)": 91.8, "r²SCAN-D4": 55.9, "LC-ωPBE-D3(BJ)": 127.4, "ωB97M-V in C-PCM": 119.4}, "energy_without_thermal_terms_by_ωB97M-V_kJ_per_mol": 43.0, "centre": "Ge3", "centre's_charge": 1.42, "centre's_neighbours": [{"atoms": "Ge3–Ge8", "group": "GeH₃, which leaves", "length_ang": 2.561, "bond_order": 0.63, "charge": 0.27}, {"atoms": "Ge3–O2", "group": "O(Ge)", "length_ang": 1.786, "bond_order": 0.74, "charge": -0.93, "hydrogen_bonds_accepted": 0, "angle_from_the_leaving_atom": 104}, {"atoms": "Ge3–O4", "group": "O(Ge)", "length_ang": 1.81, "bond_order": 0.7, "charge": -0.91, "hydrogen_bonds_accepted": 1, "angle_from_the_leaving_atom": 96}, {"atoms": "Ge3–O6", "group": "OH(Ge)", "length_ang": 1.943, "bond_order": 0.47, "charge": -0.76, "hydrogen_bonds_accepted": 0, "angle_from_the_leaving_atom": 159}, {"atoms": "Ge3–O9", "group": "O(O)", "length_ang": 1.86, "bond_order": 0.65, "charge": -0.51, "hydrogen_bonds_accepted": 1, "angle_from_the_leaving_atom": 69}], "other_changing_bonds": [{"atoms": "O6–H29", "length_ang": 1.023, "bond_order": 0.65}, {"atoms": "Ge8–O9", "length_ang": 2.555, "bond_order": 0.21}, {"atoms": "O9–O10", "length_ang": 1.684, "bond_order": 0.67}, {"atoms": "O15–H29", "length_ang": 1.549, "bond_order": 0.18}]}, {"point": "the products' complex", "molecules": "Ge₅H₁₂O₄ + C₂H₄O₂ + 3 H₂O", "free_energy_at_25_C_kJ_per_mol": {"ωB97M-V": -352.5, "PBE0-D3(BJ)": -341.3, "r²SCAN-D4": -343.6, "LC-ωPBE-D3(BJ)": -356.5, "ωB97M-V in C-PCM": -332.8}, "energy_without_thermal_terms_by_ωB97M-V_kJ_per_mol": -424.9, "centre": "Ge3", "centre's_charge": 1.73, "centre's_neighbours": [{"atoms": "Ge3–Ge8", "group": "GeH₃(O), which leaves", "length_ang": 3.216, "bond_order": 0, "charge": 0.81}, {"atoms": "Ge3–O2", "group": "O(Ge)", "length_ang": 1.76, "bond_order": 0.79, "charge": -0.93, "hydrogen_bonds_accepted": 0}, {"atoms": "Ge3–O4", "group": "O(Ge)", "length_ang": 1.765, "bond_order": 0.78, "charge": -0.91, "hydrogen_bonds_accepted": 1}, {"atoms": "Ge3–O6", "group": "O(Ge)", "length_ang": 1.766, "bond_order": 0.76, "charge": -0.91, "hydrogen_bonds_accepted": 1}, {"atoms": "Ge3–O9", "group": "O(Ge)", "length_ang": 1.766, "bond_order": 0.77, "charge": -0.91, "hydrogen_bonds_accepted": 1}]}], "barrier": {"at_25_C_kJ_per_mol": {"ωB97M-V": 105.7, "PBE0-D3(BJ)": 91.8, "r²SCAN-D4": 66.8, "LC-ωPBE-D3(BJ)": 127.4, "ωB97M-V in C-PCM": 119.4}, "range_over_the_methods_kJ_per_mol": 60.6, "that_range_as_percent_of_ωB97M-V's_barrier": 57, "by_ωB97M-V_it_runs": "from the separate reactants to saddle 2", "its_parts_by_ωB97M-V_kJ_per_mol": {"energy_in_a_vacuum": 65.7, "the_continuum": -22.7, "zero_point_energy": 2.3, "thermal_enthalpy": 0.0, "minus_T_times_entropy": 60.5}, "the_same_rise_by_the_structures'_B3LYP-D4_kJ_per_mol": 75.4}, "rates": [{"celsius": 25, "barrier_by_ωB97M-V_kJ_per_mol": 105.7, "log10_of_the_rate_per_second_with_1_mol_per_L_of_etchant": {"ωB97M-V": -5.7, "PBE0-D3(BJ)": -3.3, "r²SCAN-D4": 1.1, "LC-ωPBE-D3(BJ)": -9.5, "ωB97M-V in C-PCM": -8.1}, "log10_of_the_dilute_rate_constant_from_the_separate_reactants_by_ωB97M-V_L_per_mol_s": -5.7}, {"celsius": 80, "barrier_by_ωB97M-V_kJ_per_mol": 117.0, "log10_of_the_rate_per_second_with_1_mol_per_L_of_etchant": {"ωB97M-V": -4.4, "PBE0-D3(BJ)": -2.4, "r²SCAN-D4": 1.4, "LC-ωPBE-D3(BJ)": -7.6, "ωB97M-V in C-PCM": -6.5}}], "net_reaction": {"about": "That bond's reaction with the neutral reagent, between separate molecules in the continuum with no explicit water, each at 1 mol/L but for water, which is pure. The path's own products may differ from these, as by taking up water. Against eight measured equilibria, ωB97M-V's net reactions are 28 kJ/mol (109%) too favourable for the four in which HF replaces a borate's OH, and 6 (47%) off on average for the rest.", "smiles": "CC(=O)OO + [GeH3][O][Ge]([GeH3])([O][GeH3])[O][GeH3] >> CC(=O)O + [GeH3][O][Ge]([O][GeH3])([O][GeH3])[O][GeH3]", "free_energy_at_25_C_kJ_per_mol": {"ωB97M-V": -371.0, "PBE0-D3(BJ)": -353.3, "r²SCAN-D4": -356.5, "LC-ωPBE-D3(BJ)": -372.6, "ωB97M-V in C-PCM": -368.2}, "energy_without_thermal_terms_by_ωB97M-V_kJ_per_mol": -374.8}, "other_saddles_or_held_points": {"about": "These are the structures' own B3LYP-D4 energies, with no thermal terms, above the reactants' complex. None is on the paths above.", "list": [{"between": ["the reactants' complex", "an adduct"], "is_a_saddle": true, "energy_kJ_per_mol": 66.9, "changing_bonds_ang": ["Ge–O 3.11"]}, {"between": ["the products' complex", "an adduct"], "is_a_saddle": true, "energy_kJ_per_mol": 85.5, "changing_bonds_ang": ["Ge–Ge 2.57", "Ge–O 1.92", "Ge–O 2.45", "O–O 1.65"]}]}, "starts_in_the_search": 7312, "doubts": ["Some of these results are doubtful; see the notes after them."], "series": ["Ge–GeH₃, with GeH₃ or OGeH₃ on the centre, in which what changes is the number of OGeH₃ groups on the centre", "Ge(OGeH₃)₃–GeH₃ with each etchant"], "structures_ang": {"the separate cluster": ["Ge -2.378 0.585 1.246", "O -1.010 -0.612 1.182", "Ge 0.105 -0.882 -0.197", "Ge 0.377 -3.234 -0.734", "O -0.560 0.072 -1.564", "Ge 0.073 1.659 -2.187", "O 1.650 -0.089 0.253", "Ge 1.926 1.007 1.677", "H -1.834 1.977 0.885", "H -3.463 0.126 0.258", "H -2.857 0.512 2.704", "H -0.980 -3.777 -1.207", "H 1.428 -3.355 -1.848", "H 0.842 -3.966 0.534", "H 0.149 2.653 -1.018", "H 1.456 1.411 -2.813", "H -0.968 2.078 -3.236", "H 0.876 2.129 1.649", "H 1.820 0.163 2.959", "H 3.349 1.541 1.456"], "the reactants' complex": ["Ge 3.109 1.637 1.540", "O 2.132 0.134 1.195", "Ge 1.097 -0.118 -0.255", "O -0.102 -1.314 0.330", "Ge 0.004 -3.135 0.282", "O 0.134 1.391 -0.368", "Ge 0.065 2.629 -1.704", "Ge 2.330 -0.787 -2.249", "O -3.800 -0.192 0.636", "O -3.083 0.101 -0.567", "C -2.804 -1.001 -1.309", "C -2.069 -0.615 -2.557", "O -3.116 -2.124 -0.982", "O 0.986 -0.859 3.534", "O -1.746 -0.337 2.232", "O -0.798 2.233 2.042", "H 3.339 2.357 0.202", "H 4.412 1.124 2.168", "H 2.288 2.488 2.521", "H -1.157 -3.592 1.171", "H -0.156 -3.561 -1.185", "H 1.378 -3.532 0.847", "H 0.672 1.984 -2.958", "H -1.425 2.957 -1.865", "H 0.881 3.835 -1.213", "H 3.017 -2.119 -1.914", "H 1.339 -0.955 -3.408", "H 3.365 0.305 -2.553", "H -3.042 -0.247 1.316", "H -2.547 -1.114 -3.412", "H -2.051 0.470 -2.709", "H -1.038 -0.989 -2.475", "H -1.143 -0.731 1.550", "H 1.393 -0.524 2.703", "H -1.449 0.604 2.286", "H 0.031 -0.784 3.367", "H -0.421 1.987 1.160", "H -0.023 2.394 2.601"], "saddle 1": ["Ge 1.540 3.176 -2.158", "O 0.068 2.876 -1.137", "Ge -0.371 1.311 -0.347", "O 0.585 0.119 -1.280", "Ge 0.052 -0.838 -2.741", "O 0.653 1.568 1.192", "Ge 1.152 3.224 1.893", "Ge -2.778 1.318 -0.052", "O -0.897 -0.814 1.105", "O -1.335 -1.860 0.233", "C -0.631 -2.990 0.319", "C -1.179 -4.047 -0.597", "O 0.325 -3.137 1.064", "O 2.907 -0.807 -0.180", "O 1.490 -0.523 2.110", "O -2.405 -1.004 3.286", "H 2.755 2.500 -1.502", "H 1.681 4.706 -2.183", "H 1.267 2.605 -3.560", "H -1.477 -0.746 -2.825", "H 0.743 -0.186 -3.948", "H 0.557 -2.262 -2.480", "H 1.621 2.836 3.297", "H 2.267 3.759 0.993", "H -0.130 4.057 1.864", "H -3.350 -0.003 -0.576", "H -3.043 1.505 1.446", "H -3.339 2.507 -0.852", "H 1.080 0.660 1.673", "H -1.628 -4.840 0.021", "H -0.349 -4.487 -1.168", "H -1.937 -3.645 -1.281", "H 3.023 -1.713 -0.503", "H 2.090 -0.476 -0.632", "H 2.147 -0.756 1.404", "H 0.650 -0.981 1.806", "H -1.964 -1.668 3.835", "H -1.839 -0.943 2.462"], "intermediate 1": ["Ge -1.921 2.599 0.834", "O -0.600 1.497 0.221", "Ge -0.182 -0.070 0.998", "O 0.388 -1.186 -0.282", "Ge 0.977 -2.892 -0.026", "O 1.887 0.735 1.052", "Ge 2.195 2.534 1.305", "Ge 0.119 -0.424 3.390", "O -2.016 -0.738 1.039", "O -2.552 -0.791 -0.295", "C -2.709 -2.045 -0.759", "C -3.176 -2.020 -2.185", "O -2.481 -3.042 -0.104", "O 3.556 -0.085 -0.895", "O 0.247 2.304 -2.231", "O 1.420 -0.174 -2.594", "H -1.425 4.005 0.470", "H -2.031 2.385 2.351", "H -3.217 2.228 0.098", "H 0.491 -3.659 -1.262", "H 0.369 -3.410 1.284", "H 2.512 -2.818 0.042", "H 3.615 2.622 1.887", "H 2.084 3.230 -0.056", "H 1.120 2.965 2.302", "H 0.498 0.921 4.024", "H 1.264 -1.435 3.549", "H -1.177 -0.971 4.006", "H 2.496 0.366 0.351", "H -3.930 -2.806 -2.332", "H -3.580 -1.040 -2.470", "H -2.308 -2.249 -2.824", "H 3.800 -1.013 -0.752", "H 2.877 -0.113 -1.619", "H -0.062 2.012 -1.336", "H -0.564 2.409 -2.751", "H 1.054 0.740 -2.615", "H 0.960 -0.573 -1.816"], "saddle 2": ["Ge -2.306 3.001 0.895", "O -1.861 1.328 0.341", "Ge -0.378 0.397 0.695", "O 1.085 1.425 0.969", "Ge 1.765 2.694 -0.158", "O -0.012 0.255 -1.209", "Ge -1.045 0.849 -2.637", "Ge -0.668 -0.334 3.132", "O -0.487 -1.454 0.842", "O -0.497 -2.531 -0.453", "C -1.686 -2.610 -1.007", "C -1.664 -3.459 -2.259", "O -2.694 -2.044 -0.601", "O 2.339 -2.076 0.856", "O 2.195 -0.991 -1.630", "O 3.056 0.149 2.342", "H -1.219 3.495 1.862", "H -3.673 2.858 1.580", "H -2.384 3.859 -0.377", "H 0.586 3.450 -0.785", "H 2.627 1.982 -1.212", "H 2.606 3.582 0.770", "H -0.203 0.400 -3.835", "H -2.386 0.127 -2.523", "H -1.133 2.367 -2.485", "H -0.628 1.041 3.844", "H 0.464 -1.208 3.698", "H -2.036 -0.983 3.405", "H 0.854 -0.240 -1.439", "H -2.619 -3.994 -2.354", "H -1.558 -2.774 -3.116", "H -0.823 -4.165 -2.268", "H 1.369 -2.025 0.974", "H 2.678 -1.350 1.433", "H 2.346 -1.404 -0.736", "H 2.891 -0.322 -1.724", "H 2.327 0.661 1.909", "H 2.774 0.044 3.263"], "the products' complex": ["Ge -1.611 3.361 2.003", "O -1.252 2.435 0.469", "Ge -0.052 1.179 0.190", "O 1.599 1.799 0.261", "Ge 2.125 3.538 0.013", "O -0.344 0.531 -1.426", "Ge -1.816 0.779 -2.487", "Ge -1.655 -0.828 2.126", "O -0.132 -0.112 1.393", "O 0.923 -3.402 -0.532", "C -0.359 -3.730 -0.432", "C -1.336 -2.918 -1.237", "O -0.689 -4.653 0.304", "O 2.022 -1.831 1.672", "O 3.373 -0.282 -0.232", "O 1.535 -1.377 -1.990", "H -0.528 2.997 3.028", "H -3.011 2.907 2.440", "H -1.570 4.838 1.591", "H 3.653 3.439 0.033", "H 1.553 4.350 1.184", "H 1.565 3.994 -1.343", "H -1.828 2.256 -2.905", "H -1.556 -0.173 -3.660", "H -3.049 0.391 -1.661", "H -1.901 -0.056 3.430", "H -1.293 -2.298 2.356", "H -2.784 -0.629 1.106", "H 0.814 -0.710 -1.886", "H -2.345 -3.334 -1.145", "H -1.327 -1.883 -0.867", "H -1.029 -2.888 -2.293", "H 1.742 -2.556 1.084", "H 1.269 -1.198 1.621", "H 3.058 -0.875 0.488", "H 2.847 0.536 -0.083", "H 2.278 -0.995 -1.458", "H 1.108 -2.603 -1.151"]}, "notes_on_the_results": {"doubts": ["The structures' own method gives a barrier 30 kJ/mol lower, so ωB97M-V's own saddle may lie elsewhere."]}, "run_times": ["search by a learned potential (OrbMol-v2) plus a model of solvation (38 atoms): 1,453 s on 32 vCPUs (AMD EPYC).", "convergence of saddles, with the descents to their ends, by B3LYP-D4 in C-PCM water, in PySCF, 5 runs (38 atoms): 2,300 to 4,275 s each on 16 vCPUs (AMD EPYC, Intel Xeon).", "relaxation of the lowest candidates by B3LYP-D4 in C-PCM water, in PySCF, 4 runs (21 to 38 atoms): 497 to 2,132 s each on 16 vCPUs (AMD EPYC, Intel Xeon).", "vibrations by B3LYP-D4 in C-PCM water, in PySCF, 10 runs (38 atoms): 1,737 to 2,530 s each on 32 vCPUs (AMD EPYC).", "def2-TZVPD single points in PySCF, in four functionals in SMD water, and in ωB97M-V also in C-PCM and a vacuum, 7 runs (38 atoms): 1,239 to 1,654 s each on 16 vCPUs (AMD EPYC, Intel Xeon).", "search by a learned potential (OrbMol-v2) plus a model of solvation, 3 runs (18 to 21 atoms): 228 to 634 s each on 16 vCPUs (AMD EPYC, Intel Xeon).", "relaxation of the lowest candidates by B3LYP-D4 in C-PCM water, in PySCF (20 atoms): 415 s on 8 vCPUs (AMD EPYC).", "vibrations by B3LYP-D4 in C-PCM water, in PySCF, 3 runs (18 to 21 atoms): 214 to 975 s each on 16 vCPUs (AMD EPYC, Intel Xeon).", "relaxation of the lowest candidates by B3LYP-D4 in C-PCM water, in PySCF, 3 runs (8 to 18 atoms): 30 to 246 s each on 4 vCPUs (AMD EPYC).", "search by a learned potential (OrbMol-v2) plus a model of solvation, 2 runs (8 to 9 atoms): 22 to 279 s each on 4 vCPUs (AMD EPYC).", "vibrations by B3LYP-D4 in C-PCM water, in PySCF, 2 runs (8 to 9 atoms): 50 to 58 s each on 4 vCPUs (AMD EPYC).", "def2-TZVPD single points in PySCF, in four functionals in SMD water, and in ωB97M-V also in C-PCM and a vacuum, 5 runs (8 to 21 atoms): 44 to 990 s each on 4 vCPUs (AMD EPYC)."]}